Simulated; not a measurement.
{"material": "amorphous Zn₆₄Sn₃₆ oxide", "family": "amorphous oxide semiconductors", "design": {"base": "Zn", "second": "Sn", "second_percent": 36, "third": null, "third_percent": 0, "fourth": null, "fourth_percent": 0}, "nominal_atomic_percent": {"O": 57.63, "Sn": 15.25, "Zn": 27.12}, "method": "One cell of this glass, which learned potentials quenched from the melt and DFT then relaxed. One cell's values scatter about the glass's. Springs kept the hot anions from pairing. So fast a quench leaves more disorder than a real glass has, and the composition may really crystallise or unmix. VASP then calculated the cells in r²SCAN+rVV10 at one k-point, without spin. A cell counts as relaxed if no force is over 0.15 eV/Å. A learned potential proposes how the ions follow a strain or a field, and directions in which it slides are pinned. That can leave one cell's modulus a fifth too high. The moduli are Voigt's averages, an upper bound. Neighbours are counted within 1.32 times the cation's usual distance to its three nearest anions, and their means are over the cations. The mean bond length averages each kind of bond's median. The formation energy is from the elements' crystals and molecules, whose runs had their own cutoff and k-meshes, with no correction. The electrons' responses are plain r²SCAN's. The spectrum is of independent electrons on a finer mesh, with the empty bands raised by HSE06's shift. Tauc's line is fitted where α is 30,000 to 200,000 per cm, and no gap is given where it ends well below the cells' lowest transitions. The index is at 633 nm, from ε∞ in a finite field, with that spectrum's dispersion.", "check_against_measurements": {"summary": "Against measurements on dense films and bulk glasses of oxides and oxynitrides, this method's mean error, and its root-mean-square error in a change, were: density 1% low and 5% (45 cases); Young's modulus 18% low and 21% (29 cases); index 1% high and 3% (34 cases); dielectric constant κ 3% low and 37% (76 cases); Tauc gap 13% low and 23% (31 cases, and 1 with no value). Over amorphous materials of all sorts, they were 1% high and 2% for 50 bond lengths, and 1% high and 13% for 53 coordination numbers. No formation energy or thermal conductivity was compared.", "properties": {"density": {"bar": "met", "least_change_taken_as_resolved": "12%"}, "Young's modulus": {"bar": "missed, with an error in a change of 21% (23% among films), against a bar of 11% and 64% for predicting no change", "least_change_taken_as_resolved": "26%"}, "refractive index": {"bar": "missed, with an error in a change of 4.1% among films, against a bar of 3.5% and 19% for predicting no change", "least_change_taken_as_resolved": "7%"}, "dielectric constant κ": {"bar": "missed, with an error in a change of 37% (45% among films), against a bar of 15% and 90% for predicting no change", "least_change_taken_as_resolved": "57%"}, "mean bond length": {"bar": "missed, with an error in a change of 2.7% among films, against a bar of 2% and 22% for predicting no change", "least_change_taken_as_resolved": "4%"}, "mean coordination number": {"bar": "missed, with an error in a change of 13% (15% among films), against a bar of 10% and 69% for predicting no change", "least_change_taken_as_resolved": "17%"}}}, "atoms_in_the_cell": {"O": 57, "Sn": 15, "Zn": 27}, "density_g_per_cm3": 6.109, "youngs_modulus_gpa": 112.276, "mean_coordination": 4.881, "mean_bond_length_angstrom": 2.037, "formation_energy_ev_per_atom": -1.655, "bulk_modulus_gpa": 103.242, "shear_modulus_gpa": 42.569, "failures": [], "structure_from_the_learned_potential": {"cubic_cell_side_angstrom": 10.692, "positions_angstrom": {"O": [[6.002, 0.723, 9.323], [9.01, 9.273, 6.257], [10.475, 1.027, 6.096], [2.627, 9.526, 3.498], [6.822, 5.983, 9.803], [10.472, 8.944, 9.176], [7.598, 3.306, 8.125], [8.268, 1.979, 0.674], [0.816, 3.756, 3.462], [0.695, 6.768, 5.955], [1.949, 8.778, 0.782], [10.24, 10.671, 0.784], [5.683, 7.827, 7.007], [1.291, 0.372, 8.254], [9.652, 7.663, 0.668], [3.568, 10.485, 7.018], [6.373, 10.358, 6.965], [4.245, 9.386, 9.43], [4.933, 2.497, 6.817], [8.963, 0.782, 8.39], [5.188, 8.011, 1.604], [1.946, 4.663, 8.785], [0.691, 2.74, 0.356], [5.216, 6.742, 4.35], [3.298, 4.813, 5.844], [3.097, 3.775, 2.595], [8.029, 10.406, 3.662], [2.263, 7.326, 8.957], [8.402, 2.641, 3.22], [5.336, 10.03, 4.169], [0.095, 8.575, 3.419], [7.71, 1.795, 5.956], [1.161, 5.785, 0.612], [2.82, 1.483, 4.562], [6.486, 4.417, 5.107], [2.461, 0.85, 1.763], [5.035, 10.613, 1.561], [7.603, 10.157, 1.105], [7.922, 6.452, 6.023], [5.33, 2.205, 3.064], [6.549, 5.005, 2.244], [3.336, 2.311, 9.177], [8.975, 4.647, 0.138], [4.182, 5.577, 0.812], [2.343, 6.67, 3.429], [10.663, 0.66, 3.266], [10.356, 6.187, 9.026], [9.47, 4.087, 6.026], [4.529, 5.301, 8.097], [7.575, 7.73, 3.046], [3.248, 7.879, 6.114], [10.426, 2.951, 8.758], [9.115, 5.656, 3.615], [1.05, 9.61, 5.949], [7.793, 8.508, 9.063], [1.876, 2.769, 6.607], [5.858, 3.077, 0.271]], "Sn": [[6.469, 1.603, 7.607], [0.753, 7.588, 10.32], [3.957, 0.583, 3.2], [9.435, 2.421, 7.106], [1.11, 10.036, 2.131], [3.436, 3.615, 7.588], [4.564, 6.312, 6.261], [4.878, 3.843, 1.79], [8.917, 0.833, 2.211], [1.735, 8.049, 4.742], [6.475, 9.352, 2.589], [7.078, 6.01, 4.017], [0.168, 4.474, 10.072], [10.295, 10.094, 7.604], [1.967, 0.801, 6.275]], "Zn": [[1.225, 6.117, 7.645], [5.929, 6.501, 0.627], [7.585, 10.524, 5.51], [6.105, 9.355, 8.841], [8.918, 9.368, 10.486], [3.395, 5.755, 9.733], [6.7, 2.638, 4.388], [10.081, 10.051, 4.677], [1.501, 2.487, 2.116], [1.502, 1.92, 9.422], [8.154, 3.82, 1.645], [2.441, 3.505, 4.662], [1.682, 5.223, 2.39], [9.752, 3.712, 4.103], [7.505, 4.648, 6.718], [4.887, 9.384, 5.979], [4.004, 0.579, 8.895], [9.747, 6.079, 5.514], [4.04, 7.014, 2.776], [7.121, 4.107, 9.868], [8.575, 6.68, 9.891], [3.004, 8.803, 7.965], [3.889, 9.235, 0.607], [9.681, 1.562, 10.123], [9.476, 7.34, 2.563], [7.673, 7.991, 7.166], [6.334, 1.155, 0.485]]}}, "structure_relaxed_by_dft": {"cubic_cell_side_angstrom": 10.661, "positions_angstrom": {"O": [[5.993, 0.712, 9.304], [8.976, 9.245, 6.224], [10.444, 1.03, 6.066], [2.632, 9.512, 3.479], [6.798, 5.943, 9.734], [10.44, 8.915, 9.146], [7.588, 3.29, 8.112], [8.23, 2.009, 0.674], [0.806, 3.746, 3.478], [0.705, 6.756, 5.923], [1.939, 8.762, 0.768], [10.208, 10.66, 0.767], [5.675, 7.791, 6.98], [1.275, 0.367, 8.239], [9.627, 7.644, 0.666], [3.56, 10.46, 6.994], [6.352, 10.317, 6.945], [4.234, 9.336, 9.398], [4.928, 2.496, 6.813], [8.912, 0.771, 8.345], [5.196, 7.989, 1.579], [1.947, 4.643, 8.774], [0.684, 2.736, 0.383], [5.186, 6.724, 4.313], [3.269, 4.8, 5.841], [3.084, 3.776, 2.599], [8.029, 10.372, 3.644], [2.263, 7.297, 8.933], [8.365, 2.633, 3.223], [5.339, 10.011, 4.163], [0.103, 8.563, 3.392], [7.689, 1.791, 5.933], [1.165, 5.768, 0.612], [2.809, 1.484, 4.544], [6.43, 4.428, 5.125], [2.462, 0.855, 1.737], [5.019, 10.584, 1.555], [7.582, 10.14, 1.1], [7.911, 6.438, 5.997], [5.316, 2.199, 3.063], [6.532, 4.989, 2.243], [3.325, 2.287, 9.173], [8.959, 4.649, 0.143], [4.177, 5.588, 0.839], [2.328, 6.659, 3.398], [10.648, 0.688, 3.242], [10.332, 6.161, 8.981], [9.439, 4.09, 6.02], [4.52, 5.283, 8.085], [7.565, 7.717, 3.048], [3.246, 7.85, 6.091], [10.397, 2.926, 8.744], [9.081, 5.618, 3.585], [1.048, 9.582, 5.922], [7.775, 8.473, 9.046], [1.862, 2.759, 6.605], [5.792, 3.065, 0.251]], "Sn": [[6.466, 1.588, 7.593], [0.75, 7.562, 10.285], [3.946, 0.578, 3.189], [9.417, 2.419, 7.085], [1.108, 10.019, 2.111], [3.423, 3.598, 7.592], [4.562, 6.275, 6.234], [4.863, 3.832, 1.795], [8.891, 0.855, 2.2], [1.745, 8.035, 4.712], [6.457, 9.321, 2.574], [7.055, 6.004, 4.014], [0.18, 4.454, 10.04], [10.26, 10.053, 7.571], [1.959, 0.8, 6.257]], "Zn": [[1.237, 6.098, 7.607], [5.936, 6.499, 0.59], [7.542, 10.497, 5.476], [6.088, 9.311, 8.818], [8.886, 9.347, 10.457], [3.392, 5.752, 9.72], [6.653, 2.643, 4.407], [10.037, 10.029, 4.643], [1.486, 2.474, 2.14], [1.496, 1.873, 9.452], [8.161, 3.855, 1.676], [2.442, 3.502, 4.652], [1.626, 5.207, 2.4], [9.718, 3.679, 4.114], [7.475, 4.652, 6.729], [4.864, 9.343, 5.95], [4.004, 0.564, 8.866], [9.735, 6.055, 5.484], [4.035, 6.912, 2.699], [7.104, 4.065, 9.859], [8.552, 6.643, 9.846], [3.002, 8.766, 7.931], [3.874, 9.205, 0.602], [9.617, 1.559, 10.075], [9.457, 7.309, 2.554], [7.652, 7.982, 7.136], [6.305, 1.157, 0.489]]}}, "run_times": ["melt and quench on the learned potential PET-MAD-S 1.6 (with VASP's single points, to correct its pressure), 6 runs (97 to 99 atoms): 2,576 to 3,865 s each on 16 vCPUs (AMD EPYC).", "r²SCAN+rVV10 relaxation in VASP, 6 runs (97 to 99 atoms): 694 to 5,976 s each on 16 vCPUs (AMD EPYC).", "r²SCAN response to a field in VASP, 4 runs (97 to 99 atoms): 1,524 to 2,760 s each on 16 vCPUs (AMD EPYC, Intel Xeon).", "r²SCAN+rVV10 force constants in VASP, 4 runs (97 to 99 atoms): 1,413 to 1,577 s each on 16 vCPUs (AMD EPYC).", "r²SCAN+rVV10 elastic constants in VASP, 6 runs (97 to 99 atoms): 2,118 to 7,872 s each on 16 vCPUs (AMD EPYC, Intel Xeon).", "HSE06 levels in VASP, 4 runs (97 to 99 atoms): 198 to 494 s each on 16 vCPUs (AMD EPYC, Intel Xeon).", "r²SCAN optical spectrum in VASP, 4 runs (97 to 99 atoms): 1,445 to 2,102 s each on 16 vCPUs (AMD EPYC, Intel Xeon)."]}